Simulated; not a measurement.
{"formula": "CaNi2Ge2", "space_group": "I4/mmm", "property": "vacancy", "of": {"defect": "Ge vacancy", "charge": 0}, "method": {"name": "r²SCAN supercell, relaxed in a fixed cell", "program": "dft", "known_error": "In 25 pure metals the vacancy's energy was 0.3 eV from the measured one on average and up to 1.1 eV off; no alloy or metallic compound was checked, and of magnetic compounds only two oxides, whose O vacancies were 0.3 and 0.9 eV too high."}, "structure": {"cell": {"a": 4.044, "c": 9.999}, "sites": [["Ca", "2a", 0, 0, 0], ["Ni", "4d", 0, 0.5, 0.25], ["Ge", "4e", 0, 0, 0.3683]], "relaxed_in": "r²SCAN", "starting_structure": "a calculated one from the Materials Project"}, "values": {"formation_energy_with_its_atom_put_in_its_element_eV": null, "element_as": null, "change_of_net_moment_muB": null}, "ground_state": {"method": "r²SCAN", "program": "dft", "energy_above_hull_meV_per_atom": 0, "magnetic_order": "none"}, "notes_on_the_results": {"notes": ["Its energy isn't settled. One Ca lies 6.5 Å away, about as far as the supercell reaches, yet its bond to one Ge, which is 4.0 Å from the defect, goes from 3.15 to 3.40 Å. So the distortion may be that of the defect and its copies together, and a lone one's may differ. In a supercell of 60 atoms that repeats every 10.0 Å, the calculation gave 2.41 eV for the vacancy, against Ge (space group Fd-3m). A lone vacancy's energy in this crystal may be very different, so nothing here counts as a value. A learned potential (PET-OMat) gave DFT its first guess."]}, "run_times": {"this_property": ["The learned potential PET-OMat, relaxations of a supercell with a vacancy (59 atoms, 1 defect position): 42 s on 16 vCPUs (AMD EPYC).", "r²SCAN relaxation in a fixed cell, 3 runs (16 k-points, 5 steps): from 43 s (59 atoms) to 54 s (60 atoms) on 16 vCPUs (AMD EPYC), summing to 2.4 min.", "r²SCAN single point, 6 runs (59 atoms): from 32 s (16 k-points) to 3.2 min (144 k-points) on 16 vCPUs (AMD EPYC), summing to 8.4 min.", "r²SCAN single point, 2 runs (5 atoms): 3 s (192 k-points) and 5 s (1,728 k-points) on 4 vCPUs (AMD EPYC 9R45).", "Together these used 3.1 vCPU-hours.", "Its runs, timed or not, include those on the perfect crystal, but not any shared ones behind its element's energy."]}}